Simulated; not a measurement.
{"formula": "FeRuS2", "space_group": "P-4m2", "property": "magnetocrystalline anisotropy and orbital moments", "method": {"name": "r²SCAN with spin–orbit coupling, by second variation with a local stand-in for r²SCAN's exchange–correlation kernel in the spins' response", "program": "dft", "known_error": "On 20 ferromagnetic metals in our tests, given their measured structures and orders, it had the measured easy direction for 15 and the anisotropy constant within a factor of two for 10, but another order can reverse its sign."}, "notes": ["In the calculated order, spins are opposed in all of the Fe–Fe pairs at 3.78 Å and in none at 4.90 Å. The real crystal's pattern can be another.", "Orbital moments are means over a site's atoms, within atomic spheres, in second variation, and positive where parallel to the atom's spin.", "None of the insulators with first-row d³ or high-spin d⁵ ions that we set against measurement had a measured anisotropy over 0.3 meV per magnetic atom. Where the calculated one was larger, PBE and r²SCAN have differed by as much as a factor of two or three.", "The finest k-mesh has 2,000 points, with 86 empty bands and a smearing of 0.1 eV.", "The anisotropy is for 0 K, and includes the dipolar energy. We haven't tested the orbital moments against measurements.", "The remaining notes are on the crystal's structure and ground state.", "r²SCAN+rVV10 can give a metal moments that are too large, or that the real one lacks, and can choose the wrong order.", "r²SCAN puts the magnetic metals Cr, Fe and Co too low in energy beside many of their compounds, so this crystal's energy above the hull may be too high."], "caution": "Some of these results are doubtful; see the notes after them.", "structure": {"cell": {"a": 3.779, "c": 4.896}, "sites": [["Fe", "1a", 0, 0, 0], ["Ru", "1b", 0.5, 0.5, 0], ["S", "2g", 0, 0.5, 0.2572]], "relaxed_in": "r²SCAN+rVV10", "starting_structure": "a calculated one from the Alexandria database"}, "values": {"anisotropy_constant_MJ_per_m3": -0.77, "anisotropy_energy_meV_per_magnetic_atom": -0.34, "easy_plane_at_right_angles_to": "c", "direction_is_clear_of_the_k_point_error": false, "orbital_moments_μB": {"spins along c": {"Fe": 0.005}, "spins along a": {"Fe": 0.043}}}, "ground_state": {"method": "r²SCAN+rVV10", "program": "dft", "energy_above_hull_meV_per_atom": 190, "magnetic_order": "antiferromagnetic"}, "notes_on_the_results": {"notes": ["Spin–orbit coupling is added to the collinear state by second variation. In r²SCAN the spin moments within atomic spheres are Fe ±2.43 μB. Without spin–orbit coupling, and on a rough k-mesh, the gap is about 0.1 eV, though the ground state's bands touch or overlap between its points.", "The spins come out lying in the plane at right angles to c. Along c they cost 0.335 meV per magnetic atom more, so K = −0.77 MJ/m³, to within about 0.02 from the k-points and their smearing. In our tests on insulators semilocal functionals have missed by as much as this K, so which direction is easiest is in some doubt.", "In meV per magnetic atom, the energy along a less that along c is made of −0.354 from spin–orbit coupling in second variation and +0.019 from the dipolar fields of every atom's moment, an anion's too (without a sample's shape). Half the change in each element's spin–orbit energy is Fe +0.070, Ru −0.412, S +0.026. That splits what two elements cause together equally between them, and would add up to the first part if second order were exact.", "The remaining notes are on the crystal's structure and ground state.", "The ground state's bands, in r²SCAN+rVV10, touch or overlap only slightly, and that functional can close a real gap."]}, "run_times": {"this_property": ["r²SCAN single point with force-theorem magnetic anisotropy (8 atoms, 250 k-points, spin-polarised): 2.1 min on 4 vCPUs (Intel Xeon).", "r²SCAN single point with force-theorem magnetic anisotropy (8 atoms, 250 k-points, 2,000-point k-mesh for the non-self-consistent bands, spin-polarised): 66 s on 16 vCPUs (AMD EPYC).", "pymatgen, Ewald sums of magnetic dipoles: 1 s on 4 vCPUs (Intel Xeon).", "Together these used 26 vCPU-minutes."]}}